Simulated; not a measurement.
{"formula": "Cu6TaVS8", "space_group": "P-4m2", "property": "Seebeck coefficient against doping and temperature", "of": {"carriers": "electrons"}, "method": {"name": "Boltzmann equation at a constant relaxation time, on HSE06's bands with spin–orbit coupling, as our own script fitted them to its levels and r²SCAN's", "program": "The DFT code and BoltzTraP2 26.3.1", "known_error": "In our only tests with gaps over 1 eV in r²SCAN, on three oxides and TiCoSb, whose gaps reach 2.2 eV, it fell short of all 14 measured coefficients, typically by a third."}, "notes": ["BoltzTraP2 interpolated the bands from 95 k-points that symmetry leaves distinct, and misses further points near the edges by about 2 meV.", "Each mass is that of one parabolic band with as many electrons and the same conductivity or Seebeck coefficient.", "The values without an axis are for grains of all orientations side by side.", "While one sign of carrier conducts, the coefficient depends on how the relaxation time changes with energy, and not on its length. The second set of values has scattering in proportion to the density of states, which in doped crystals missed measurements by more, nearly always falling short, and sometimes had the wrong sign.", "Doping only moves the Fermi level in the static crystal's bands, which is crude at 10²¹ per cm³. Phonon drag and polarons are left out, and whether the crystal can be so doped or so heated isn't calculated.", "The remaining notes are on the crystal's structure and ground state.", "r²SCAN puts Cu's and Ag's filled d levels too high, so such a compound's gap is typically 0.6 to 1.1 eV too narrow, and can close."], "caution": "Some of these results are doubtful; see the notes after them.", "values": {"net_doping_per_cm3": [1e+18, 1e+19, 1e+20, 1e+21], "seebeck_coefficient_microvolt_per_K": {"300 K": [-564, -368, -182, -77], "600 K": [-681, -484, -291, -128], "900 K": [-745, -547, -350, -165]}, "seebeck_coefficient_with_scattering_by_density_of_states_microvolt_per_K": {"300 K": [-506, -311, -129, 39], "600 K": [-602, -404, -209, -28], "900 K": [-666, -467, -270, -79]}, "seebeck_coefficient_by_axis_microvolt_per_K": {"a": {"300 K": [-566, -369, -181, -63], "600 K": [-674, -476, -283, -119], "900 K": [-738, -540, -344, -159]}, "c": {"300 K": [-561, -364, -182, -100], "600 K": [-694, -496, -304, -142], "900 K": [-755, -557, -360, -172]}}, "conductivity_over_relaxation_time_1e18_per_ohm_m_s": {"300 K": [0.016, 0.16, 1.6, 9.4], "600 K": [0.01, 0.1, 0.98, 6.9], "900 K": [0.0064, 0.063, 0.62, 4.9]}, "conductivity_over_relaxation_time_by_axis_1e18_per_ohm_m_s": {"a": {"300 K": [0.016, 0.16, 1.6, 8.6], "600 K": [0.0099, 0.098, 0.93, 6.2], "900 K": [0.0059, 0.059, 0.57, 4.4]}, "c": {"300 K": [0.017, 0.17, 1.6, 11], "600 K": [0.011, 0.11, 1.1, 8.1], "900 K": [0.0073, 0.073, 0.71, 5.9]}}, "fermi_level_above_the_conduction_band_bottom_eV": {"300 K": [-0.1, -0.04, 0.03, 0.15], "600 K": [-0.28, -0.17, -0.04, 0.1], "900 K": [-0.5, -0.33, -0.15, 0.05]}, "conductivity_mass_in_electron_masses": {"300 K": [1.8, 1.8, 1.8, 3.0], "600 K": [2.7, 2.8, 2.9, 4.1], "900 K": [4.4, 4.4, 4.6, 5.7]}, "seebeck_mass_in_electron_masses": {"300 K": [1.7, 1.7, 1.8, 2.7], "600 K": [2.1, 2.1, 2.2, 2.5], "900 K": [2.3, 2.3, 2.3, 2.3]}, "highest_power_factor_over_relaxation_time_1e10_W_per_m_K2_s": {"300 K": 5.6, "600 K": 12, "900 K": 14}, "doping_at_that_power_factor_per_cm3": {"300 K": 1e+21, "600 K": 6e+20, "900 K": 8e+20}, "seebeck_coefficient_at_that_power_factor_microvolt_per_K": {"300 K": -77, "600 K": -164, "900 K": -185}, "with_a_coefficient_of_at_least_100_microvolt_per_K": {"highest_power_factor_over_relaxation_time_1e10_W_per_m_K2_s": {"300 K": 5.4}, "doping_at_that_power_factor_per_cm3": {"300 K": 2e+20}, "seebeck_coefficient_at_that_power_factor_microvolt_per_K": {"300 K": -139}}, "gap_of_these_bands_eV": 2.14}, "structure": {"cell": {"a": 7.685, "c": 5.438}, "sites": [["Cu", "1a", 0, 0, 0], ["Cu", "1b", 0.5, 0.5, 0], ["Cu", "4i", 0.2461, 0.2461, 0.5], ["Ta", "1c", 0.5, 0.5, 0.5], ["V", "1d", 0, 0, 0.5], ["S", "4j", 0.2336, 0, 0.2647], ["S", "4k", 0.2546, 0.5, 0.2562]], "relaxed_in": "r²SCAN", "starting_structure": "a calculated one from the Materials Project"}, "ground_state": {"method": "r²SCAN", "program": "dft", "energy_above_hull_meV_per_atom": 0, "magnetic_order": "none"}, "notes_on_the_results": {"notes": ["The bands are r²SCAN's, corrected by a fit to HSE06's own levels at 48 k-points. Near the edges the fit misses a point that is left out of it by about 6 meV, on average.", "The bands have a gap of 2.14 eV, against a gap of 1.27 eV in r²SCAN with spin–orbit coupling.", "Within 0.3 eV of their bottom, the conduction bands have minima at M (one valley) and at M (one valley, 0.14 eV higher). Valleys with a barrier of under 15 meV between them count as one.", "The highest power factor is sought among the dopings of 10¹⁷ to 10²¹ per cm³ that give the coefficient the carriers' own sign, and leave the Fermi level within 0.5 eV of the gap. At 300 K it is still rising at one of those limits. At 300 K its coefficient is under 100 μV/K in size, so the carriers' own conduction of heat would leave a poor thermoelectric."]}, "run_times": {"this_property": ["r²SCAN+SOC single point with band energies, 4 runs (16 atoms, 45 k-points): from 19 s (bands at 6 k-points) to 53 s (bands at 55 k-points) on 16 vCPUs (AMD EPYC), summing to 2.4 min.", "Gaussian-process model of a hybrid's correction to the bands, 4 runs: 1 to 3 s each on 4 vCPUs (Intel Xeon), summing to 9 s.", "HSE06+SOC single point with band energies, 7 runs (16 atoms, 3×3×3 k-mesh, bands at 6 k-points, light settings): 79 s to 1.9 min each on 32 vCPUs (AMD EPYC), summing to 12 min.", "BoltzTraP2, band interpolation and Boltzmann transport (16 atoms, 26 bands, 95 irreducible k-points): 6 s on 4 vCPUs (Intel Xeon).", "BoltzTraP2, band interpolation and search for valleys (16 atoms, 26 bands, 95 irreducible k-points): 2 s on 4 vCPUs (Intel Xeon).", "Together these used 7.2 vCPU-hours."]}}